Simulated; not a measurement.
{"formula": "PdSbO4", "space_group": "Cmmm", "property": "Mössbauer parameters", "of": {"nucleus": "121Sb"}, "method": {"name": "r²SCAN", "program": "dft", "known_error": "In our tests its isomer shifts missed 16 measured ones by 0.5 mm/s on average, and its quadrupole couplings missed 83 measured ones of various elements, three of them Sb's, by 10% in the median."}, "notes": ["The parameters are for atoms at rest. Velocities are for the γ ray of 37.13 keV. The coupling is eQVzz, for the ground level's tabulated quadrupole moment Q of −543 mb (Stone, IAEA, INDC(NDS)-0833, 2021).", "The hyperfine field rests on the calculated magnetic order, leaves out its orbital and dipolar parts, and isn't given as a value. At Sb in Pd₂MnSb it was 15% too large (Phys. Rev. C 13, OSTI 7362589).", "The isomer shift is against InSb, from the density at the nucleus by a straight line that is fitted to the measured shifts of 16 sites. In our tests that line put InSb itself at +0.47 mm/s, and not at zero. How well it ranks similar crystals hasn't been tested.", "Spin–orbit coupling is left out, which can move the gradients at and beside Sb. In our tests it moved some heavy elements' by next to nothing, and Bi's in Bi₂Se₃ by over half.", "The gradients are those of the magnetic state, whose order, uneven filling of the orbitals or slight distortion can give a site a gradient or an asymmetry that the structure's symmetry forbids.", "Where the asymmetry is near 1, the signs and Vzz's axis say little.", "The remaining notes are on the crystal's structure and ground state.", "Without a U, r²SCAN can turn an insulating oxide or halide with moments into a metal.", "r²SCAN can give a metal moments that are too large, or that the real one lacks, and can choose the wrong order."], "values": {"sites": {"Sb": {"isomer_shift_mm_per_s": 6.19, "quadrupole_coupling_mm_per_s": -5.62, "Vzz_1e21_V_per_m2": 12.8, "asymmetry": 0.85, "Vzz_axis": "along b", "contact_hyperfine_field_T": null}}}, "structure": {"cell": {"a": 6.501, "b": 6.677, "c": 3.205}, "sites": [["Pd", "2a", 0, 0, 0], ["Sb", "2c", 0.5, 0, 0.5], ["O", "4h", 0.1977, 0, 0.5], ["O", "4i", 0, 0.3104, 0]], "relaxed_in": "r²SCAN", "starting_structure": "a calculated one from the Open Quantum Materials Database"}, "ground_state": {"method": "r²SCAN", "program": "dft", "energy_above_hull_meV_per_atom": 34, "magnetic_order": "antiferromagnetic"}, "notes_on_the_results": {"notes": ["At Sb the calculation gives a contact hyperfine field of size 22.8 T.", "By Löwdin's projections, Sb's valence shell holds 1.06 s and 1.74 p electrons, of which the p orbital along the axis of Vzz holds 0.57 electrons, and the two across it 0.59 each on average. These counts move charge from anions to cations, so they compare only between sites with like neighbours, and to about 0.03 electron. In our tests an imbalance of under 0.2 electron followed the gradient poorly. In a few test crystals an s electron was worth about −19 mm/s of shift, and a p electron +1.", "The remaining notes are on the crystal's structure and ground state.", "The crystal lies 34 meV per atom above another structure of this formula, one from OQMD in space group I4_1md."]}, "run_times": {"this_property": ["r²SCAN single point with electric field gradients, 2 runs (12 atoms, spin-polarised): 14 s (648 k-points) and 18 s (1,372 k-points) on 16 vCPUs (AMD EPYC).", "r²SCAN single point (12 atoms, 648 k-points, spin-polarised): 18 s on 16 vCPUs (AMD EPYC).", "Together these used 13 vCPU-minutes."]}}